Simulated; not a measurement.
{"formula": "Ce5AgSn3", "space_group": "P6_3/mcm", "property": "electric field gradients and quadrupole couplings", "method": {"name": "r²SCAN", "program": "dft", "known_error": "These runs use the DFT code's usual PAW data, as the ground state did."}, "notes": ["The gradients are for atoms at rest. Vzz is the tensor's principal value of largest size. A site's number counts its element's sites in the structure's order.", "Spin–orbit coupling is left out, which can move the gradients at and beside Ce and Sn. In our tests it moved some heavy elements' by next to nothing, and Bi's in Bi₂Se₃ by over half.", "The gradients are those of the magnetic state, whose order, uneven filling of the orbitals or slight distortion can give a site a gradient or an asymmetry that the structure's symmetry forbids. Where it makes a site's atoms differ, the largest is given.", "The remaining notes are on the crystal's structure and ground state.", "r²SCAN leaves the 4f electron of trivalent Ce at the Fermi level, which can make an insulator a metal. A partly filled 4f shell has several states in r²SCAN, and a calculation can end in one that is up to 0.1 eV per atom above the lowest.", "r²SCAN can give a metal moments that are too large, or that the real one lacks, and can choose the wrong order."], "caution": "Some of these results are doubtful; see the notes after them.", "values": {"sites": {"Ce1": {"Vzz_1e21_V_per_m2": null}, "Ce2": {"Vzz_1e21_V_per_m2": null}, "Ag": {"Vzz_1e21_V_per_m2": -1.72, "asymmetry": 0.0, "Vzz_axis": "along c (towards a neighbouring Ag)"}, "Sn": {"Vzz_1e21_V_per_m2": -3.47, "asymmetry": 0.19}}}, "structure": {"cell": {"a": 9.652, "c": 6.619}, "sites": [["Ce", "4d", "1/3", "2/3", 0], ["Ce", "6g", 0.2831, 0, 0.25], ["Ag", "2b", 0, 0, 0], ["Sn", "6g", 0.6283, 0, 0.25]], "relaxed_in": "r²SCAN", "starting_structure": "a calculated one from the Materials Project"}, "ground_state": {"method": "r²SCAN", "program": "dft", "energy_above_hull_meV_per_atom": 14, "magnetic_order": "ferromagnetic"}, "notes_on_the_results": {"notes": ["In 10²¹ V/m², Vzz comes out as +10.8 (asymmetry 0.00) at Ce1 and +3.23 (asymmetry 0.22) at Ce2. That isn't given as a value, since the f shell may be partly filled, and this calculation can't be relied on for which of its orbitals are filled.", "At Sn, a coarser mesh of k-points may change the gradient by up to a quarter, or by 0.04 × 10²¹ V/m² where it is small."]}, "run_times": {"this_property": ["r²SCAN single point with electric field gradients, 3 runs (18 atoms, 490 k-points, spin-polarised): 5.0 to 7.0 min each on 16 vCPUs (Intel Xeon), summing to 17 min.", "r²SCAN search for the lowest filling of the orbitals with electric field gradients (18 atoms, 490 k-points, spin-polarised): 16 min on 16 vCPUs (Intel Xeon).", "r²SCAN single point with electric field gradients on a coarser k-mesh as a check, 2 runs (18 atoms, 200 k-points, spin-polarised): 3.7 to 7.6 min each on 4 vCPUs (Intel Xeon).", "r²SCAN single point with electric field gradients on a coarser k-mesh as a check (18 atoms, 200 k-points, spin-polarised): 5.7 min on 16 vCPUs (Intel Xeon).", "r²SCAN search for the lowest filling of the orbitals with electric field gradients on a coarser k-mesh as a check (18 atoms, 200 k-points, spin-polarised): 22 min on 4 vCPUs (Intel Xeon).", "Together these used 13 vCPU-hours."]}}